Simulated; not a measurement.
{"formula": "AuCrO4", "space_group": "P2_1/m", "property": "a calculation that gave no result", "of": {"calculation": "magnetocrystalline anisotropy", "settings": {"functional": "r2SCAN", "self-consistent": false}}, "method": {"name": "magnetocrystalline anisotropy, for the crystal as relaxed in r²SCAN+U (U = 1 eV on Cr)", "program": "dft"}, "notes": ["The remaining notes are on the crystal's structure and ground state.", "r²SCAN+U can choose the wrong magnetic order, or give one to a crystal that really has none."], "caution": "The crystal's structure or ground state is in some doubt; see the notes after the results.", "structure": {"cell": {"a": 4.864, "b": 7.319, "c": 5.204, "beta": 109.3}, "sites": [["Au", "2a", 0, 0, 0], ["Cr", "2e", 0.4028, 0.25, 0.6985], ["O", "2e", 0.364, 0.25, 0.3827], ["O", "2e", 0.7768, 0.25, 0.8964], ["O", "4f", 0.2561, 0.0619, 0.7706]], "relaxed_in": "r²SCAN+U (U = 1 eV on Cr)", "starting_structure": "a calculated one from the Alexandria database"}, "ground_state": {"method": "r²SCAN+U", "program": "dft", "energy_above_hull_meV_per_atom": 86, "magnetic_order": "antiferromagnetic"}, "notes_on_the_results": {"notes": ["The anisotropy is not settled, since second variation couldn't be solved, and self-consistent runs alone aren't made for an order of so low a symmetry. The finest k-mesh has 40 points, with a smearing of 0.05 eV.", "The remaining notes are on the crystal's structure and ground state.", "The crystal's relaxation began in space group Cmcm with 12 atoms in the primitive cell, and didn't keep that symmetry.", "Where a spin is spread over several atoms, as here, the gap in r²SCAN+U was mostly from a tenth to nearly all of HSE06's in our tests."]}, "run_times": {"this_calculation": ["r²SCAN single point with force-theorem magnetic anisotropy, stopped by an error (24 atoms, 40 k-points, spin-polarised): 46 s on 16 vCPUs (AMD EPYC).", "r²SCAN single point (24 atoms, 40 k-points, spin-polarised): 18 s on 16 vCPUs (AMD EPYC).", "pymatgen, Ewald sums of magnetic dipoles: 1 s on 4 vCPUs (AMD EPYC).", "Together these used 17 vCPU-minutes."]}}